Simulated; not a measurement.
{"formula": "Lu2CI2", "space_group": "P-3m1", "property": "band gap", "method": {"name": "HSE06, without phonons or spin–orbit coupling, but for the values that name the coupling", "program": "dft", "known_error": "In our tests on 150 semiconductors to which it gave 1 to 4 eV, HSE06 missed the measured gap by 0.3 eV on average, and was up to about 1 eV too narrow in ionic ones."}, "notes": ["The change that spin–orbit coupling makes to the gap is from HSE06 made self-consistent with it.", "In our tests on 16 gaps under 4 eV, HSE06 with the coupling was 0.2 eV narrower than measured on average, and it can be 1 eV narrower in an ionic crystal."], "structure": {"cell": {"a": 3.76, "c": 10.296}, "sites": [["Lu", "2d", "1/3", "2/3", 0.1216], ["C", "1a", 0, 0, 0], ["I", "2d", "1/3", "2/3", 0.673]], "relaxed_in": "r²SCAN+rVV10", "starting_structure": "a calculated one from the Open Quantum Materials Database"}, "values": {"band_gap_eV": 1.06, "gap_type": "indirect", "valence_top_at": "Γ", "conduction_bottom_at": "M", "least_direct_gap_eV": 1.79, "least_direct_gap_at": "M", "band_gap_with_spin_orbit_eV": 0.74, "least_direct_gap_with_spin_orbit_eV": 1.72}, "ground_state": {"method": "r²SCAN+rVV10", "program": "dft", "energy_above_hull_meV_per_atom": 0, "band_gap_eV": 0.63, "band_gap_with_spin_orbit_eV": 0.35, "magnetic_order": "none"}, "run_times": {"this_property": ["HSE06 single point with band energies (5 atoms, 144 k-points, bands at 2 k-points): 21 s on 16 vCPUs (AMD EPYC).", "HSE06 single point (5 atoms, 36 k-points): 6 s on 16 vCPUs (AMD EPYC).", "HSE06+SOC single point (5 atoms, 36 k-points): 15 s on 16 vCPUs (AMD EPYC).", "Together these used 11 vCPU-minutes."]}}